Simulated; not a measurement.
{"formula": "K3NpF6", "space_group": "P2_1/c", "property": "Mössbauer parameters", "of": {"nucleus": "237Np"}, "method": {"name": "r²SCAN", "program": "dft", "known_error": "In our tests its isomer shifts missed 6 measured ones by 6 mm/s on average, of a range of 92."}, "notes": ["The parameters are for atoms at rest. They are calculated with harder PAW data than usual. Velocities are for the γ ray of 59.54 keV. They are calculated without the U, on the structure and in the magnetic order that r²SCAN+U gave. The coupling is eQVzz, for the ground level's tabulated quadrupole moment Q of +3886 mb (Stone, IAEA, INDC(NDS)-0833, 2021).", "The isomer shift is against NpAl₂, from the density at the nucleus by a straight line that is fitted to the measured shifts of 6 sites. So few sites, of which only one is in a metal, make the known error itself unsure. The one of Np(VI) was missed by 16 mm/s when it was left out of the fit. We haven't compared this nucleus's calculated couplings with measured ones.", "Spin–orbit coupling is left out, which can move the gradients at and beside Np. In our tests it moved some heavy elements' by next to nothing, and Bi's in Bi₂Se₃ by over half.", "The gradients are those of the magnetic state, whose order, uneven filling of the orbitals or slight distortion can give a site a gradient or an asymmetry that the structure's symmetry forbids.", "The remaining notes are on the crystal's structure and ground state.", "The ground state's moments on neptunium are the spins alone, without the orbital moments that spin–orbit coupling brings. The real moments on neptunium, and their order, may be quite different, or they may vanish.", "With spin–orbit coupling a gap in r²SCAN+U is usually too narrow, so it needn't be nearer the real one than the gap without.", "r²SCAN+U can choose the wrong magnetic order, or give one to a crystal that really has none."], "caution": "The crystal's structure or ground state is in some doubt; see the notes after the results.", "structure": {"cell": {"a": 6.422, "b": 6.664, "c": 10.912, "beta": 122.73}, "sites": [["K", "2a", 0, 0, 0], ["K", "4e", 0.2107, 0.0576, 0.7387], ["Np", "2d", 0.5, 0, 0.5], ["F", "4e", 0.1539, 0.1835, 0.4411], ["F", "4e", 0.2293, 0.7291, 0.4115], ["F", "4e", 0.4013, 0.074, 0.2665]], "relaxed_in": "r²SCAN+U (U = 1 eV on Np)", "starting_structure": "a calculated one from the Alexandria database"}, "values": {"sites": {"Np": {"isomer_shift_mm_per_s": 35, "quadrupole_coupling_mm_per_s": null}}}, "ground_state": {"method": "r²SCAN+U", "program": "dft", "energy_above_hull_meV_per_atom": 55, "magnetic_order": "ferromagnetic", "kind_of_order_is_decided_in_this_method": false}, "notes_on_the_results": {"notes": ["At Np the calculation gives a quadrupole coupling eQVzz of −53.68 mm/s, from Vzz = −27.4 at 41° to its shortest bond (to F) and η = 0.62, with Vzz in 10²¹ V/m².", "No quadrupole coupling is given as a value, since the f shell may be partly filled, and this calculation can't be relied on for which of its orbitals are filled.", "No hyperfine field is given, since at Np it usually comes mostly from the 5f electrons' orbital moment, which needs spin–orbit coupling.", "The remaining notes are on the crystal's structure and ground state.", "The magnetic order is undecided, since the lowest states are too close to rank with confidence.", "The gap depends on the order: in r²SCAN+U and on the same k-points, another state, with opposed spins and no net moment, has a gap that is 0.06 eV wider.", "The electrons with a U may settle in several states, and this is the lowest that a search found in this cell."]}, "run_times": {"this_property": ["r²SCAN single point (20 atoms, 24 k-points, spin-polarised): 80 s on 4 vCPUs (Intel Xeon).", "r²SCAN single point (20 atoms, 96 k-points, spin-polarised): 49 s on 16 vCPUs (Intel Xeon).", "r²SCAN single point with electric field gradients (20 atoms, 96 k-points, spin-polarised, 800 eV cutoff): 68 s on 16 vCPUs (Intel Xeon).", "Together these used 37 vCPU-minutes."]}}